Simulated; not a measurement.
{"formula": "Cs2MoCl6", "space_group": "Fm-3m", "property": "magnetic ground state among collinear orders", "method": {"name": "r²SCAN+U+rVV10 (U = 2.7 eV on Mo)", "program": "dft", "known_error": "On oxides and halides with a U in our tests, it told rightly whether a magnet has a net moment or is an antiferromagnet in 158 of 184, missed measured ordered moments by 0.3 μB on average, and gave an order to 10 of 11 that really have none. Its competing phases and elements may have used one too. Put on one zero, their energies agreed within 0.13 meV per atom in nine of ten, but about one magnetic run in fifty ended in another state."}, "notes": ["The moments are spins alone, and a site's is that within a sphere whose radius is about 0.4 of its atom's shortest bond. That holds only a third to three quarters of a 4d or 5d ion's spin."], "caution": "Some of these results are doubtful; see the notes after them.", "values": {"magnetic_order": "ferromagnetic", "kind_of_order_is_decided_in_this_method": false, "net_moment_μB_per_formula_unit": 2.0, "magnetisation_T": 0.088, "site_moments_μB": {"Mo": 1.45}, "list_of_orders": [{"order": "spins opposed in half of the Mo–Mo pairs at 7.21 Å", "energy_meV_per_magnetic_atom": -0.1}, {"order": "parallel spins", "energy_meV_per_magnetic_atom": 0}, {"order": "spins opposed in 2/3 of the Mo–Mo pairs at 7.21 Å", "energy_meV_per_magnetic_atom": 0.2}, {"order": "no moments", "energy_meV_per_magnetic_atom": 1813}]}, "structure": {"cell": {"a": 10.196}, "sites": [["Cs", "8c", 0.25, 0.25, 0.25], ["Mo", "4a", 0, 0, 0], ["Cl", "24e", 0.2356, 0, 0]], "relaxed_in": "r²SCAN+U+rVV10 (U = 2.7 eV on Mo)", "starting_structure": "a measured one from the Crystallography Open Database"}, "ground_state": {"method": "r²SCAN+U+rVV10", "program": "dft", "energy_above_hull_meV_per_atom": 0}, "notes_on_the_results": {"notes": ["By their coarse meshes of k-points, the list's energies can be several meV off.", "The magnetic order is undecided, since the lowest states are too close to rank with confidence. One of them has opposed spins and no net moment, and the values are for another. The spins lie 7.2 Å or more apart and hardly couple, so they would be paramagnetic at all but the lowest temperatures.", "No state is clearly lower than this one, of those found from four collinear starts. The list's distances and energies, per Mo, are from rougher runs with fewer k-points, on the structure relaxed from parallel spins. With the full k-points, and relaxed only where that promised a gain, the best other state lies 0.1 meV per Mo lower. That is so slight that parallel spins are shown by convention. The gap depends on the order: in r²SCAN+U+rVV10 and on the same k-points, another state, with opposed spins and no net moment, has a gap that is 0.14 eV wider. In the list, the state at +1813 is a metal.", "The electrons with a U may settle in several states, and this is the lowest that a search found in this cell. The orbitals with a U have less symmetry than the starting structure, and the atoms were free to follow. A run that starts from free atoms' orbitals, with high parallel spins, ends instead in a metal. Before DFT's relaxation, which may have begun from a structure that a learned potential had relaxed, that lies 39 meV per atom above the lowest state that a search of the orbitals finds.", "The gap in r²SCAN+U+rVV10 may be too narrow, but a U on Mo or W can also open a gap in a crystal that is really a metal."]}}